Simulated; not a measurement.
{"formula": "YScS", "space_group": "Pmmn", "property": "relaxed structure and formation energy", "method": {"name": "r²SCAN", "program": "dft", "known_error": "On compounds other than oxides and halides in our tests, it missed measured formation enthalpies by 0.06 eV per atom and volumes by 1.6% on average. Its competing phases and elements may have used any of our builds. Put on one zero, their energies agreed within 0.13 meV per atom in nine of ten, but about one magnetic run in fifty ended in another state."}, "notes": ["A learned potential took the relaxation's first steps, and DFT finished it. No distortion of lower symmetry was looked for, except any that an order of spins or orbitals brings, so the crystal may be unstable against one.", "The hull is built from a list of measured and predicted phases of these elements, in the same method. Most of those were relaxed by a learned potential and then loosely by DFT, which in a few left the potential's cell as it was.", "In our tests the cohesive energies of 22 transition metals missed by 0.4 eV per atom on average, and a compound carries its elements' errors in proportion.", "The states at the Fermi level are averaged over about 0.1 eV.", "The formation energy is relative to hcp Y (ferromagnetic in r²SCAN, unlike the real metal; the moments lower that metal by about 40 meV per Y atom), hcp Sc (ferromagnetic in r²SCAN, unlike the real metal; the moments lower that metal by about 40 meV per Sc atom) and orthorhombic S₈.", "Our list of phases has no other structure of this formula, so none was compared."], "structure": {"origin_choice": 2, "cell": {"a": 3.72, "b": 5.123, "c": 7.384}, "sites": [["Y", "2a", 0.25, 0.25, 0.1195], ["Sc", "2a", 0.25, 0.25, 0.6212], ["S", "2b", 0.25, 0.75, 0.6141]], "relaxed_in": "r²SCAN", "before_relaxation": {"source": "a calculated one from the Alexandria database", "space_group": "Pmmn", "origin_choice": 2, "cell": {"a": 3.722, "b": 5.132, "c": 7.371}, "sites": [["Y", "2a", 0.25, 0.25, 0.1168], ["Sc", "2a", 0.25, 0.25, 0.6204], ["S", "2b", 0.25, 0.75, 0.6153]]}}, "values": {"formation_energy_eV_per_atom": -1.403, "energy_above_hull_meV_per_atom": 106, "cohesive_energy_eV_per_atom": 5.1, "band_gap_eV": 0.0, "states_at_fermi_level_per_eV_per_atom": 0.62, "unenhanced_sommerfeld_coefficient_mJ_per_K2_per_mol_of_atoms": 1.45, "density_g_per_cm3": 3.92, "volume_Å3_per_atom": 23.45, "magnetic_order": "none", "dimensions_of_bonding": 3, "is_polar": false, "nearest_neighbours_Å": {"Sc–S": 2.55, "Y–S": 2.71}, "neighbours": {"Y": "2 S at 2.71 Å (87° apart), 6 Y (4 at 3.62 and 2 at 3.72 Å) and 6 Sc (1 at 3.68 and 5 at 3.70 Å)", "Sc": "4 S (2 at 2.55 and 2 at 2.56 Å), 6 Sc (4 at 3.64 and 2 at 3.72 Å) and 6 Y (1 at 3.68 and 5 at 3.70 Å)", "S": "4 Sc (2 at 2.55 and 2 at 2.56 Å) and 2 Y at 2.71 Å [SSc₄Y₂ octahedron, angles 87 to 94°]"}, "lowest_mixture_of_other_formulas": [{"formula": "YS", "space_group": "Fm-3m", "share_of_atoms": 0.667, "formation_energy_eV_per_atom": -2.264, "structure_is_from": "the Materials Project"}, {"formula": "Sc", "share_of_atoms": 0.333}], "energy_above_that_mixture_meV_per_atom": 106}, "notes_on_the_results": {"notes": ["Through its 4 S, Sc shares edges with 4 Sc, and corners with 4 Sc (Sc–S–Sc 94 to 178°). That count leaves out Y.", "No lower state came from starting with parallel or opposed spins."]}, "run_times": {"relaxation_and_ground_state": ["The learned potential PET-MAD, first guess at the structure, which DFT may not use (6 atoms): 12 s on 4 vCPUs (Intel Xeon).", "r²SCAN single point, 9 runs: from 4 s (6 atoms, 240 k-points, light settings) to 21 s (12 atoms, 120 k-points, spin-polarised, light settings) on 4 vCPUs (AMD EPYC), summing to 88 s.", "r²SCAN single point, 3 runs (12 atoms, spin-polarised, light settings): from 7 s (120 k-points) to 33 s (128 k-points) on 16 vCPUs, summing to 53 s.", "r²SCAN relaxation (6 atoms, 280 k-points, 6 steps): 12 s on 4 vCPUs (AMD EPYC).", "r²SCAN single point with band energies (6 atoms, 320 k-points, bands at 290 k-points): 4 s on 16 vCPUs (AMD EPYC).", "Together these used 23 vCPU-minutes."]}}